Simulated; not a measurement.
{"formula": "Er2MgSe4", "space_group": "Fd-3m", "property": "point defect", "of": {"defect": "interstitial Mg"}, "method": {"name": "HSE06 supercell at one k-point, with the atoms held where r²SCAN+rVV10 left them after a search in PBEsol, and corrected for its size", "program": "VASP 6.6.1, with our DFT code for the band gap and the permittivities, and pydefect 0.10.1 for the correction"}, "notes": ["Charges from +2 to 0 were calculated, in a supercell of 56 atoms whose images lie 11.5 Å apart. There, at one mean-value k-point, away from Γ, VASP relaxed nine defect structures with PBEsol, and then, with r²SCAN+rVV10, the best at each charge that the defect held. A relaxation stops, often at its first step in the second functional, once it is predicted to gain under 4 meV more in the first or 8 meV in the second, and that gain is counted. One that runs out of steps may have up to 50 meV left. The size correction (after Kumagai and Oba) uses a static permittivity of 12.3.", "Only its likeliest places were calculated, so a lower one may have been missed. Only the nearest neighbours are listed, so longer bonds may be left out.", "A shallow level's depth isn't the hybrid's own, since the model takes its mass and permittivity from the study in r²SCAN.", "The remaining notes are on the crystal's structure and ground state.", "Er is calculated as trivalent, with its 4f electrons held in the core, so their moment and levels are left out. Its PAW file is pslibrary's, regenerated with an added f projector that was set by agreement with VASP.", "The gap in r²SCAN+rVV10 is typically 20 to 30% too narrow, by our tests."], "caution": "Some of these results are doubtful; see the notes after them.", "values": {"host_band_gap_eV": 2.18, "stable_charges": [2, 1, 0], "further_charges_may_be_stable": true, "transition_levels": [{"charges": "+2/+1", "above_valence_band_eV": 2.04, "below_conduction_band_eV": 0.14, "kind": "shallow donor"}, {"charges": "+1/0", "above_valence_band_eV": 2.15, "below_conduction_band_eV": 0.03, "kind": "shallow donor"}]}, "structure": {"origin_choice": 2, "cell": {"a": 11.488}, "sites": [["Er", "16c", 0, 0, 0], ["Mg", "8b", 0.375, 0.375, 0.375], ["Se", "32e", 0.2452, 0.2452, 0.2452]], "relaxed_in": "r²SCAN+rVV10", "starting_structure": "a calculated one from the Materials Project"}, "ground_state": {"method": "r²SCAN+rVV10", "program": "our DFT code", "energy_above_hull_meV_per_atom": 4, "magnetic_order_without_4f_moments": "none"}, "notes_on_the_results": {"notes": ["VASP then ran HSE06 on three of the defect's structures and on the perfect cell, with the atoms held. Those are the states that were stable in r²SCAN or might become so, and the hybrid hasn't tested any other charge. The valence-band top is the perfect cell's highest level, moved by r²SCAN's step from its k-point to the true top, and the gap of 2.2 eV is HSE06's by our DFT code. The 4f electrons of Er are held in the core, so any band edge, level or trapping that they would bring is left out.", "As the Fermi level rises through the gap, the defect's charge goes from +2 to +1, then 0. (+2/+1) is shallow: no deeper state of its electron was found, and a hydrogen-like model with a calculated band mass of 0.38 free-electron masses binds it by roughly 0.14 eV. (+1/0) is shallow: no deeper state of its electron was found, and a hydrogen-like model with a calculated band mass of 0.38 free-electron masses binds it by roughly 0.034 eV. No negative state was found to be stable in the gap.", "Counting from the valence-band top, the study from r²SCAN+rVV10's energies, in the same gap, has (+2/+1) shallow, about 0.14 eV from the conduction-band bottom by a hydrogen-like model; (+1/0) shallow, about 0.034 eV from the conduction-band bottom by a hydrogen-like model.", "At a charge of +2, it has 6 Se at 2.61 to 3.13 Å and 1 Mg at 3.17 Å, and one Mg atom has moved 2.0 Å away from it.", "No run was made at a negative charge, since the search stops where PBEsol shows no level of the defect's own for more electrons, so such a state isn't ruled out.", "The remaining notes are on the crystal's structure and ground state.", "Learned potentials relaxed some other structures of this formula and put them higher, and DFT didn't calculate them, so one may still be lower."], "on_the_method": {"known_error": "This sort of defect wasn't checked systematically, but donors' levels deeper than 0.1 eV were 0.3 eV from measured ones on average, and anion vacancies' 0.5 eV."}}, "run_times": {"this_property": ["Our DFT code, r²SCAN single point, 2 runs (14 atoms): 7 s (3×3×3 k-mesh) and 19 s (5×5×5 k-mesh) on 4 vCPUs.", "Our DFT code, r²SCAN single point with band energies, 3 runs (14 atoms): from 10 s (3×3×3 k-mesh, bands at 2 k-points) to 14 s (3×3×3 k-mesh, bands at 22 k-points) on 4 vCPUs, summing to 36 s.", "Our DFT code, HSE06 single point (14 atoms, 3×3×3 k-mesh): 22 s on 16 vCPUs (AMD EPYC).", "Our DFT code, r²SCAN DFPT Γ-point phonons, permittivity and Born charges with their ground state (14 atoms, 4×4×4 k-mesh, 6×6×6 k-mesh for the field's response in a reduced basis): 4.2 min on 16 vCPUs (AMD EPYC).", "pydefect, finite-size charge corrections, 10 runs: 2 to 3 s each on 4 vCPUs, summing to 22 s.", "Its runs, timed or not, include those on the perfect crystal, and the semilocal search for the defect's structures."]}}